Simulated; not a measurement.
{"formula": "BaP", "space_group": "P-62m", "property": "electric field gradients and quadrupole couplings", "method": {"name": "r²SCAN+rVV10", "program": "dft", "known_error": "In our tests on 74 crystals, 83 quadrupole couplings of various elements lay typically 10% from the measured ones, and within 25% four times in five, though small ones can be far off."}, "notes": ["The gradients are for atoms at rest. Vzz is the tensor's principal value of largest size. A coupling is the size of eQVzz/h, for the isotope's tabulated quadrupole moment Q (Stone, IAEA, INDC(NDS)-0833, 2021). A site's number counts its element's sites in the structure's order."], "caution": "The crystal's structure or ground state is in some doubt; see the notes after the results.", "structure": {"cell": {"a": 8.471, "c": 6.382}, "sites": [["Ba", "3f", 0.3006, 0, 0], ["Ba", "3g", 0.6375, 0, 0.5], ["P", "2e", 0, 0, 0.3252], ["P", "4h", "1/3", "2/3", 0.1799]], "relaxed_in": "r²SCAN+rVV10", "starting_structure": "a calculated one from the Open Quantum Materials Database"}, "values": {"sites": {"Ba1": {"Vzz_1e21_V_per_m2": -3.91, "asymmetry": 0.07, "Vzz_axis": "along c", "isotope": "137Ba", "quadrupole_coupling_size_MHz": 22.3, "highest_NQR_line_MHz": 11.2}, "Ba2": {"Vzz_1e21_V_per_m2": -5.15, "asymmetry": 0.14, "Vzz_axis": "along c", "isotope": "137Ba", "quadrupole_coupling_size_MHz": 29.4, "highest_NQR_line_MHz": 14.7}, "P1": {"Vzz_1e21_V_per_m2": 9.88, "asymmetry": 0.0}, "P2": {"Vzz_1e21_V_per_m2": 11.6, "asymmetry": 0.0}}}, "ground_state": {"method": "r²SCAN+rVV10", "program": "dft", "energy_above_hull_meV_per_atom": 3, "magnetic_order": "none"}, "notes_on_the_results": {"notes": ["The remaining notes are on the crystal's structure and ground state.", "At its size, the gap in r²SCAN+rVV10 is typically 20 to 40% too narrow, by our tests, and can be under half the real one."]}, "run_times": {"this_property": ["r²SCAN+rVV10 single point with electric field gradients (12 atoms, 150 k-points): 25 s on 4 vCPUs (AMD EPYC)."]}}